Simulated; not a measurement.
{"formula": "Y5Si4", "space_group": "Pnma", "property": "dilute substitutional solute", "of": {"solute": "Zr"}, "method": {"name": "r²SCAN supercell, relaxed in a fixed cell and corrected for its strain", "program": "dft", "known_error": "In pure non-magnetic metals, plain r²SCAN missed 22 measured heats of solution by 0.13 eV on average and up to 0.5, 32 changes of volume by 0.6 Å³ and up to 3.8, with transition metals' the worst, and 18 bindings with a vacancy by 0.07 eV and up to 0.2, and all three heats at saturation were 0.3 to 0.7 eV too high; no compound was checked; no magnet was checked in this functional."}, "notes": ["An element's sites are numbered in the order in which the structure lists them."], "caution": "Some of these results are doubtful; see the notes after them.", "structure": {"cell": {"a": 7.468, "b": 14.657, "c": 7.683}, "sites": [["Y", "4c", 0.1411, 0.25, 0.0099], ["Y", "8d", 0.0333, 0.598, 0.6835], ["Y", "8d", 0.1862, 0.622, 0.1788], ["Si", "4c", 0.0173, 0.25, 0.6012], ["Si", "4c", 0.2561, 0.25, 0.375], ["Si", "8d", 0.1406, 0.0416, 0.9743]], "relaxed_in": "r²SCAN", "starting_structure": "a calculated one from the Materials Project"}, "values": {"replaces": "Y", "site": ["Y", "4c", 0.1411, 0.25, 0.0099], "heat_of_solution_from_its_element_eV": -0.51, "chemical_potential_of_the_replaced_atom_for_that_heat_from_its_element_eV": -0.44, "heat_of_solution_at_saturation_eV": 0.21, "change_of_volume_Å3_per_solute_atom": -7.8, "solute_moment_μB": 0.6}, "ground_state": {"method": "r²SCAN", "program": "dft", "energy_above_hull_meV_per_atom": 12, "magnetic_order": "ferromagnetic", "kind_of_order_is_decided_in_this_method": false}, "notes_on_the_results": {"notes": ["One atom of Zr took the place of one of Y or Si in a ferromagnetic supercell of 72 atoms that repeats every 10.7 Å, and the atoms were relaxed in the fixed cell. Each of six unlike sites was calculated.", "Its heat of solution on Y1 is −0.51 eV, counted from ω-Zr (space group P6/mmm, lower in r²SCAN than its usual form), so dissolving it gives off heat. That is for the growth of the host that favours the solute most, with a chemical potential, counted from the element at 0 K, of −0.44 eV for Y, in equilibrium with solid Y₅Si₃ from the Materials Project and solid YSi from the Materials Project. The heat would be −0.35 eV on Y3, 0.32 eV on Y2, 2.08 eV on Si1, 2.17 eV on Si2 and 2.19 eV on Si3, in the growth that favours each. At saturation the heat on Y1 is 0.21 eV, with chemical potentials, counted from the elements at 0 K, of −0.72 eV for Zr and −0.44 eV for Y, in equilibrium with solid Y₅Si₃ from the Materials Project, solid YSi from the Materials Project and solid Y₂Zr₃Si₄ from Alexandria. That heat depends on how stable solid Y₂Zr₃Si₄ really is, for which only a predicted structure was used. The higher the heat at saturation, the less dissolves.", "With the Zr on Y1, relaxing moves the nearest atoms: 6 Si by 0.07 Å inwards on average; 6 Y by 0.04 Å inwards on average. The Zr ends 0.02 Å off the site, and as nearest neighbours has 6 Si at 2.85 to 3.18 Å and 6 Y at 3.37 to 3.44 Å. By the cell's stress and the host's bulk modulus, each atom of Zr would shrink the crystal by 7.8 Å³, or 33% of a mean atom's volume. The Zr has a moment of 0.55 μB, along the host's. It changes the crystal's net moment by −2.49 μB.", "On Y3 the Zr would change the volume by −10.4 Å³, has a moment of 0.28 μB along the host's, and has 6 Si at 2.79 to 2.93 Å and 2 Y at 3.35 Å. On Y2 it would change the volume by −7.5 Å³, has a moment of 0.35 μB along the host's, and has 6 Si at 2.83 to 3.06 Å and 2 Y at 3.37 to 3.40 Å. On Si1 it would change the volume by +12.4 Å³, has a moment of 0.27 μB along the host's, and has 1 Si at 2.62 Å and 5 Y at 2.86 to 3.13 Å. On Si2 it would change the volume by +8.8 Å³, has a moment of 0.34 μB along the host's, and has 1 Si at 2.71 Å and 8 Y at 2.89 to 3.25 Å.", "No site between the atoms was calculated. Each cell was relaxed again after the Zr had been pushed 0.3 Å off its place, so that no symmetry could hold it. That gained no more than 0.02 eV. A lower form may still have been missed. Zero-point motion and the entropy of vibrations are left out.", "The real host may have no moments, and any that they induce on the solute would then be false too.", "The remaining notes are on the crystal's structure and ground state.", "The magnetic order is undecided, since the lowest states are too close to rank with confidence. DFT often gives a metal weak moments that the real one lacks, so this one's may not be real."]}, "run_times": {"this_property": ["Choice of a supercell: 2 s on 16 vCPUs (AMD EPYC).", "r²SCAN single point (36 atoms, 216 k-points, spin-polarised): 2.5 min on 16 vCPUs (AMD EPYC).", "r²SCAN single point, 20 runs (spin-polarised): from 1.9 min (36 atoms, 216 k-points) to 20 min (72 atoms, 108 k-points) on 16 vCPUs (AMD EPYC), summing to 2.4 h.", "r²SCAN relaxation in a fixed cell, 18 runs (72 atoms, 16 k-points, spin-polarised): from 2.7 min (4 steps) to 9.0 min (11 steps) on 16 vCPUs (AMD EPYC), summing to 91 min.", "Together these used 64 vCPU-hours.", "Its runs, timed or not, include those on the perfect crystal, but not any shared ones behind its elements' energies and its competing phases."]}}